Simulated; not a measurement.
{"reaction": "ZrCp2Cl2 + HF → ZrCpFCl2 + CpH", "what": "Exchange of Cp in dichlorobis(cyclopentadienyl)zirconium with HF, in the gas", "ligands": {"Cp": "cyclopentadienyl"}, "about": "Each species is calculated as one uncharged molecule in vacuum, in its lowest form found, whatever its form in a real solid, liquid or vapour. Molecules are chosen to fill series, and some have never been made.", "series": ["Exchange of Cp in MCp2Cl2 with HF, in the gas", "Exchange of Cp in ZrCp2Cl2 with a co-reactant, in the gas"], "method": {"program": "The DFT code, in Gaussian basis sets, with all electrons and scalar relativity (X2C).", "structures": "Shapes, conformers and spins were searched with the learned potential OrbMol-v2. The lowest few of each spin were then relaxed in PBE0-D3(BJ), which also gave the harmonic vibrations. That used x2c-TZVPPall on C and H, and the energies' basis on other atoms.", "energies": "Single points on those structures, each with a search for lower electronic states, in x2c-TZVPPall (quadruple zeta from K on) with added diffuse functions, and with no counterpoise correction. Open shells are unrestricted, and so is a singlet where that lowers it. Each species has the spin that is lowest in ωB97M-V, which is the main method. ωB97M(2) is a double hybrid.", "CCSD(T)": "On restricted Hartree–Fock orbitals, in x2c-TZVPPall, plus MP2's change on going to x2c-QZVPPall with added diffuse functions. Hf to Hg instead have cc-pwCVTZ-PP and cc-pwCVQZ-PP, with core potentials. The valence is correlated, with any shells just under it, and the rest is frozen. It isn't extrapolated to a complete basis.", "thermal_terms": "An ideal gas at 1 bar, of rigid rotors with PBE0-D3(BJ)'s unscaled harmonic vibrations. The entropy of modes under about 100 cm⁻¹ is damped by Grimme's formula. Only one conformer counts, so entropies and free energies of floppy molecules are rough. All the methods share these terms, and the spin–orbit shift.", "charges_and_bond_orders": "Intrinsic charges and spin populations come from the DFT code's own form of intrinsic atomic orbitals, and bond orders are Wiberg–Mayer indices in similar orbitals.", "spin_orbit_coupling": "Its shift is that of self-consistent two-component PBE0, in a triple-zeta basis with spin–orbit core potentials on heavy atoms. A light degenerate radical has its first-order lowering instead, and a free F, Cl or Br atom has its hydride's shift plus that lowering (an atom's from the DFT code's built-in PBE atom)."}, "check_against_measurements": "This reaction counts as unchecked, as the check had too few cases like it. On 30 measured exchange enthalpies (nearly all the mean, per ligand, of replacing all of a centre's halides, methyls or hydrides with HF or water), ωB97M-V is off by a mean of 5 kJ/mol (11%), and passes the marks that were set beforehand.", "check_of_the_search": "Of 139 random reactions that were searched again, with 2.5 times the effort and other random starts, 0 of 263 species and 2 of 32 saddles came out over 4 kJ/mol lower. The largest fall in a barrier was 41 kJ/mol (13%). The reaction enthalpies moved by a mean of 0.1 kJ/mol (0.04%). That leaves out 1 whose repeat hadn't ended.", "products_less_reactants": {"enthalpy_at_298_K_kJ_per_mol": {"ωB97M-V": -15.8, "PBE0-D3(BJ)": -12.6, "r²SCAN-D4": -29.6, "ωB97M(2)": -6.2, "CCSD(T)": -5.4}, "agreement": "The 5 values agree on its sign. They span 24 kJ/mol, or 153% of ωB97M-V's.", "its_parts_kJ_per_mol": {"ωB97M-V electronic energy": -13.3, "spin–orbit shift": 0.0, "PBE0-D3(BJ) zero-point energy": 0.3, "heating to 298 K": -2.8}, "PBE0-D3(BJ)_entropy_at_298_K_J_per_mol_K": 54, "ωB97M-V_Gibbs_energy_at_1_bar_kJ_per_mol": {"298 K": -32, "500 K": -43, "700 K": -52}, "D3(BJ)_dispersion's_part_of_PBE0's_value_kJ_per_mol": 21.9}, "barrier": {"path": "One step, in the reactant's spin, in which one molecule of the co-reactant binds to the centre, and passes a hydrogen to the leaving ligand's donor atom. No other mechanism was searched, and one may be faster. Any complex of the two reactants isn't calculated here. Where a Lewis acid meets a base such as NH3 or H2O, the barrier from their complex can be higher by 100 kJ/mol or more.", "search": "It's the lowest found in 24 tries with the learned potential OrbMol-v2, refined in PBE0-D3(BJ). Only the potential's own saddle, which lies close by, was followed downhill to both sides.", "check_against_measurements": "This kind of step is unchecked, as the check had no such case. A check on 9 measured activation energies (of β-hydride elimination from alkyls of B, Al and Ga, and of the decay of SiH4, Si2H6 and GeH4) missed its marks, as only 5 gave a saddle in PBE0. With ωB97M-V added for such saddles, 9 of the same cases give one, and ωB97M-V is off by a mean of 10 kJ/mol (6.3%), and most on Si2H6, whose saddle lies under its products. Its changes between like molecules are 83% off, and too few are clear for a verdict.", "from_the_separate_reactants_to_the_saddle_without_tunnelling": {"enthalpy_at_298_K_kJ_per_mol": {"ωB97M-V": 89.1, "PBE0-D3(BJ)": 83.2, "r²SCAN-D4": 61.3, "ωB97M(2)": 97.6, "CCSD(T)": 101.5}, "agreement": "The 5 values agree on its sign. They span 40 kJ/mol, or 45% of ωB97M-V's.", "its_parts_kJ_per_mol": {"ωB97M-V electronic energy": 100.1, "spin–orbit shift": 0.0, "PBE0-D3(BJ) zero-point energy": -6.3, "heating to 298 K": -4.7}, "PBE0-D3(BJ)_entropy_at_298_K_J_per_mol_K": -147, "ωB97M-V_Gibbs_energy_at_1_bar_kJ_per_mol": {"298 K": 133, "500 K": 164, "700 K": 194}, "D3(BJ)_dispersion's_part_of_PBE0's_value_kJ_per_mol": -5.0}, "saddle_in_PBE0-D3(BJ)": {"imaginary_wavenumber_cm⁻¹": 801, "breaking": [{"bond": "F–H", "length_Å": 1.231, "order": 0.32}, {"bond": "Zr–C", "length_Å": 3.661, "order": 0.04}], "forming": [{"bond": "C–H", "length_Å": 1.324, "order": 0.41}, {"bond": "Zr–F", "length_Å": 2.079, "order": 0.47}], "moving_hydrogen's_intrinsic_charge_e": 0.37, "centre's_intrinsic_charge_e": 1.38, "atoms_Å": "Zr 0.000 0.000 0.000; C -2.508 -0.133 -0.242; C -2.055 -1.466 -0.188; C -1.280 -1.715 -1.337; C -1.286 -0.542 -2.122; C -2.040 0.430 -1.449; H -3.099 0.376 0.503; H -2.269 -2.174 0.596; H -0.764 -2.631 -1.578; H -0.760 -0.406 -3.052; H -2.197 1.446 -1.770; C 1.625 -0.918 3.150; C 0.297 -0.405 3.318; C -0.537 -1.055 2.429; C 0.241 -2.057 1.736; C 1.535 -2.000 2.214; H 2.447 -0.752 3.832; H 0.020 0.417 3.961; H -1.606 -0.914 2.374; H -0.132 -2.812 1.061; H 2.364 -2.602 1.871; Cl 1.718 -0.463 -1.608; Cl -0.452 2.333 0.327; F 1.682 0.550 1.092; H 1.810 -0.077 2.143"}}, "rates": {"method": "Transition-state theory for this one path, with no tunnelling or recrossing, for a free precursor molecule in 100 Pa of the co-reactant. It's capped where the step or its reverse would outrun the collisions of hard spheres 5 Å across. Where the two bind by over about 90 kJ/mol, most of the precursor can be held as their complex, and reacts more slowly than this. It's the forward rate alone, in the high-pressure limit, so a small molecule at a reactor's pressure can be far slower, and a surface far faster. The rates aren't checked against measurements, and an error of 10 kJ/mol changes one 8-fold at 300 °C. The methods share their entropies, whose error can be tenfold too, and isn't in the spread.", "200 °C": {"log10_of_the_rate_per_s": {"ωB97M-V": -7.6, "PBE0-D3(BJ)": -7.0, "r²SCAN-D4": -4.6, "ωB97M(2)": -8.6, "CCSD(T)": -9.0}, "spread_across_methods_in_powers_of_ten": 4.4, "in_ωB97M-V": {"set_by": "the saddle", "ΔH_kJ_per_mol": 89, "log10_of_the_prefactor_of_exp(−ΔH/RT)_per_s": 2.2}}, "300 °C": {"log10_of_the_rate_per_s": {"ωB97M-V": -5.9, "PBE0-D3(BJ)": -5.3, "r²SCAN-D4": -3.3, "ωB97M(2)": -6.6, "CCSD(T)": -7.0}, "spread_across_methods_in_powers_of_ten": 3.7, "in_ωB97M-V": {"set_by": "the saddle", "ΔH_kJ_per_mol": 89, "log10_of_the_prefactor_of_exp(−ΔH/RT)_per_s": 2.2}}, "400 °C": {"log10_of_the_rate_per_s": {"ωB97M-V": -4.6, "PBE0-D3(BJ)": -4.2, "r²SCAN-D4": -2.5, "ωB97M(2)": -5.3, "CCSD(T)": -5.6}, "spread_across_methods_in_powers_of_ten": 3.1, "in_ωB97M-V": {"set_by": "the saddle", "ΔH_kJ_per_mol": 89, "log10_of_the_prefactor_of_exp(−ΔH/RT)_per_s": 2.3}}}, "species": [{"species": "ZrCp2Cl2", "name": "dichlorobis(cyclopentadienyl)zirconium", "formula": "C10H10Cl2Zr", "spin": "singlet", "starts_relaxed": {"by the learned potential": 32, "by DFT, until clearly higher": 1}, "in_PBE0-D3(BJ)": {"bonds_to_the_centre": [{"ligand": "Cp", "count": 2, "binds": "by 5 of its 5 possible donor atoms", "distances_Å": {"Zr–C": [2.493, 2.501, 2.518, 2.531, 2.534]}, "sum_of_those_bonds'_orders": 1.29, "ligand's_intrinsic_charge_e": -0.2}, {"ligand": "Cl", "count": 2, "distances_Å": {"Zr–Cl": 2.417}, "bond_order": 0.85, "relaxed_force_constant_N_per_m": 170, "ligand's_intrinsic_charge_e": -0.42}], "angles_degrees": {"Cl–Zr–Cl": [100], "Cl–Zr–Cp": [105, 107], "Cp–Zr–Cp": [129]}, "centre's_charge_e": {"intrinsic": 1.25, "Bader": 2.18}, "dipole_moment_D": 4.56, "highest_filled_level_eV": -6.99, "orbital_gap_eV": 5.2, "zero_point_energy_kJ_per_mol": 452.9, "entropy_at_298_K_J_per_mol_K": 470, "strongest_harmonic_infrared_bands_[cm⁻¹,km/mol]": [[285, 21], [354, 81], [362, 37], [831, 336], [1043, 28]], "atoms_Å": "Zr 0.000 0.000 0.000; C -2.323 0.314 -0.920; C -2.142 -1.066 -0.729; C -1.140 -1.504 -1.630; C -0.732 -0.391 -2.394; C -1.444 0.733 -1.945; H -2.987 0.953 -0.359; H -2.672 -1.684 -0.021; H -0.772 -2.513 -1.734; H 0.037 -0.392 -3.148; H -1.317 1.747 -2.290; C 1.544 -0.577 1.920; C 0.311 -0.244 2.502; C -0.642 -1.199 2.090; C 0.023 -2.151 1.279; C 1.369 -1.762 1.169; H 2.458 -0.009 1.996; H 0.111 0.625 3.107; H -1.684 -1.214 2.369; H -0.425 -3.021 0.825; H 2.130 -2.257 0.587; Cl 2.079 0.301 -1.195; Cl -0.395 2.260 0.760"}}, {"species": "HF", "name": "hydrogen fluoride", "formula": "HF", "smiles": "F", "spin": "singlet"}, {"species": "ZrCpFCl2", "name": "dichloro(cyclopentadienyl)fluorozirconium", "formula": "C5H5Cl2FZr", "spin": "singlet", "starts_relaxed": {"by the learned potential": 24, "by DFT, until clearly higher": 2}, "in_PBE0-D3(BJ)": {"bonds_to_the_centre": [{"ligand": "Cp", "count": 1, "binds": "by 5 of its 5 possible donor atoms", "distances_Å": {"Zr–C": [2.491, 2.493, 2.496, 2.508, 2.508]}, "sum_of_those_bonds'_orders": 1.25, "ligand's_intrinsic_charge_e": -0.22}, {"ligand": "F", "count": 1, "distances_Å": {"Zr–F": 1.899}, "bond_order": 0.85, "relaxed_force_constant_N_per_m": 380, "ligand's_intrinsic_charge_e": -0.47}, {"ligand": "Cl", "count": 2, "distances_Å": {"Zr–Cl": 2.362}, "bond_order": 0.95, "relaxed_force_constant_N_per_m": 214, "ligand's_intrinsic_charge_e": -0.38}], "angles_degrees": {"Cl–Zr–Cl": [107], "Cl–Zr–Cp": [113], "Cl–Zr–F": [106], "Cp–Zr–F": [112]}, "centre's_charge_e": {"intrinsic": 1.46, "Bader": 2.4}, "dipole_moment_D": 3.87, "highest_filled_level_eV": -7.94, "orbital_gap_eV": 6.06, "zero_point_energy_kJ_per_mol": 234.3, "entropy_at_298_K_J_per_mol_K": 424, "strongest_harmonic_infrared_bands_[cm⁻¹,km/mol]": [[389, 185], [624, 18], [650, 110], [837, 164], [1045, 30]], "atoms_Å": "Zr 0.000 0.000 0.000; C -1.851 -0.026 -1.675; C -1.292 1.267 -1.711; C -1.568 1.899 -0.475; C -2.281 0.991 0.327; C -2.450 -0.205 -0.411; H -1.781 -0.769 -2.454; H -0.733 1.697 -2.529; H -1.249 2.889 -0.189; H -2.611 1.157 1.340; H -2.934 -1.102 -0.057; F 0.677 -1.417 -1.067; Cl 1.708 1.630 0.080; Cl -0.218 -0.874 2.183"}}, {"species": "CpH", "name": "cyclopentadiene", "formula": "C5H6", "smiles": "C1=CCC=C1", "spin": "singlet"}], "run_times": ["search over shapes, conformers and spins, with the learned potential OrbMol-v2, 4 runs (2 to 23 atoms): 10 to 112 s each on 4 vCPUs (AMD EPYC, Intel Xeon).", "PBE0-D3(BJ) relaxations and vibrations, in the DFT code (23 atoms): 294 s on 16 vCPUs (AMD EPYC).", "single points in four functionals, with PBE0's charges and bond orders, in the DFT code, 2 runs (23 to 25 atoms): 167 to 206 s each on 16 vCPUs (AMD EPYC).", "PBE0-D3(BJ) relaxations and vibrations, in the DFT code, 2 runs (2 to 11 atoms): 4 to 23 s each on 4 vCPUs (AMD EPYC).", "single points in four functionals, with PBE0's charges and bond orders, in the DFT code, 2 runs (2 to 11 atoms): 9 to 40 s each on 4 vCPUs (AMD EPYC).", "PBE0-D3(BJ) relaxations and vibrations, in the DFT code (14 atoms): 326 s on 8 vCPUs (AMD EPYC).", "single points in four functionals, with PBE0's charges and bond orders, in the DFT code (14 atoms): 150 s on 8 vCPUs (AMD EPYC).", "PBE0 single points without and with spin–orbit coupling, in the DFT code, 3 runs (14 to 25 atoms): 22 to 64 s each on 8 vCPUs (AMD EPYC).", "CCSD(T) in a triple-zeta basis, and MP2 in a quadruple-zeta one, in the DFT code (23 atoms): 44 s on one H200.", "PBE0 single points without and with spin–orbit coupling, in the DFT code, 2 runs (2 to 11 atoms): 3 to 6 s each on 4 vCPUs (AMD EPYC).", "CCSD(T) in a triple-zeta basis, and MP2 in a quadruple-zeta one, in the DFT code (2 atoms): 3 s on 4 vCPUs (AMD EPYC).", "CCSD(T) in a triple-zeta basis, and MP2 in a quadruple-zeta one, in the DFT code (14 atoms): 427 s on 16 vCPUs (AMD EPYC).", "CCSD(T) in a triple-zeta basis, and MP2 in a quadruple-zeta one, in the DFT code (11 atoms): 24 s on 8 vCPUs (AMD EPYC).", "search for the saddle point, with the learned potential OrbMol-v2 (25 atoms): 486 s on 4 vCPUs (AMD EPYC).", "PBE0-D3(BJ) saddle search and vibrations, in the DFT code (25 atoms): 261 s on 16 vCPUs (AMD EPYC).", "CCSD(T) in a triple-zeta basis, and MP2 in a quadruple-zeta one, in the DFT code (25 atoms): 71 s on one H100."]}